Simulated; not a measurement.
{"formula": "Ti3PdC", "space_group": "Cmcm", "property": "orbital make-up of the electronic states", "method": {"name": "r²SCAN, with Löwdin's projections of the states", "program": "our DFT code", "known_error": "In our tests on 61 crystals, our DFT code and VASP agreed within 0.05 eV on a centre and 1 point on a share nine times in ten, but another choice of orbitals often changes a share by 10 to 60% of itself, and typically moves a centre by 0.1 eV, or by 0.3 for an early metal's d and 0.7 for a metal's p."}, "notes": ["Our DFT code projects the states on free atoms' orbitals, made orthogonal by Löwdin's method, and our own script averages over energy, so counts and shares are approximate.", "A shell's centre is the mean energy of the middle 80% of its filled states, over all its element's atoms, and its marks are the means around their 10% and 90% points. Its count includes its share of the bonds, so a formally empty shell has one too.", "Energies are from the Fermi level, and states are counted down to −12 eV, or −17 for Ti 3d and C 2p. A shell may have gaps between its marks, so its centre is a mean and needn't be a level. Weight in a distant band can pull a mark far out, and the centre too.", "Densities of states are of both spins, and are converged to about 5%, except beside narrow peaks and in dips. Those at the Fermi level are averaged over about 0.1 eV, so beside a steep edge they take in its tail.", "The rest of the states lies in shells that aren't named, such as most elements' outer s, or in no orbital, as between the atoms. Most metals' empty p shells aren't projected on, so their neighbours' counts and shares take in part of that weight."], "structure": {"cell": {"a": 3.05, "b": 11.146, "c": 8.324}, "sites": [["Ti", "4c", 0, 0.0493, 0.25], ["Ti", "8f", 0, 0.3773, 0.0557], ["Pd", "4c", 0, 0.7465, 0.25], ["C", "4a", 0, 0, 0]], "relaxed_in": "r²SCAN", "starting_structure": "a calculated one from the Alexandria database"}, "values": {"filled_shells": {"Ti 3d": {"electrons_per_atom": 2.8, "centre_eV": -1.95, "lower_mark_eV": -5.1, "upper_mark_eV": -0.2}, "Pd 4d": {"electrons_per_atom": 9.2, "centre_eV": -3.88, "lower_mark_eV": -4.7, "upper_mark_eV": -2.8}, "C 2p": {"electrons_per_atom": 3.4, "centre_eV": -3.46, "lower_mark_eV": -5.0, "upper_mark_eV": -2.1}}, "states_at_the_fermi_level_per_eV_per_atom": 0.58, "mean_states_per_eV_per_atom_in_ranges_from_the_fermi_level": {"−1.5 to 0 eV": 0.79, "−0.3 to 0 eV": 0.95, "0 to 0.3 eV": 0.52, "0 to 1.5 eV": 0.81}, "shares_at_the_fermi_level_percent": {"Ti 3d": 76, "Pd 4d": 7, "C 2p": 2, "the rest": 16}, "states_at_the_fermi_level_per_eV_per_atom_of_its_element": {"Ti 3d": 0.74, "Pd 4d": 0.19, "C 2p": 0.056}}, "ground_state": {"method": "r²SCAN", "program": "our DFT code", "energy_above_hull_meV_per_atom": 13, "magnetic_order": "none"}, "notes_on_the_results": {"notes": ["Within 1.5 eV of the Fermi level the density of states, per eV and atom and averaged over about 0.1 eV, is highest (1.18) at +1.25 eV. Within 1.5 eV of the Fermi level it is lowest (0.36) at the lower end of that range."]}, "run_times": {"this_property": ["Our DFT code, r²SCAN single point with density of states (10 atoms, 720 k-points, 3,872-point k-mesh for the density of states): 40 s on 16 vCPUs (AMD EPYC)."]}}